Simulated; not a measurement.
{"formula": "Ba2Gd2Si4O13", "space_group": "C2/c", "property": "altermagnetism and spin splitting", "method": {"name": "r²SCAN", "program": "dft", "known_error": "Its classing of a given order agreed with a second analysis for all 137 antiferromagnets in our tests, so it is as sure as the calculated order and structure."}, "notes": ["These values belong to the calculated collinear order, which may well not be the real one, and another order would have others.", "In the calculated order, spins are opposed in all of the Gd–Gd pairs at 3.64 Å and in none at 5.23 Å. The real crystal's pattern can be another.", "The remaining notes are on the crystal's structure and ground state.", "The gap in r²SCAN is typically 20 to 30% too narrow, by our tests.", "r²SCAN can choose the wrong magnetic order, or give one to a crystal that really has none."], "caution": "The crystal's structure or ground state is in some doubt; see the notes after the results.", "structure": {"cell": {"a": 12.919, "b": 5.228, "c": 17.552, "beta": 104.08}, "sites": [["Ba", "8f", 0.1627, 0.0036, 0.3331], ["Gd", "8f", 0.1144, 0.0108, 0.5845], ["Si", "8f", 0.0623, 0.4541, 0.1836], ["Si", "8f", 0.1186, 0.4667, 0.9566], ["O", "4e", 0, 0.3549, 0.25], ["O", "8f", 0.0188, 0.3566, 0.4004], ["O", "8f", 0.071, 0.178, 0.9622], ["O", "8f", 0.0813, 0.2445, 0.6892], ["O", "8f", 0.1572, 0.4006, 0.5411], ["O", "8f", 0.1647, 0.2727, 0.1932], ["O", "8f", 0.2063, 0.4579, 0.9043]], "relaxed_in": "r²SCAN", "starting_structure": "a measured one from the Crystallography Open Database"}, "values": {"is_altermagnet": false, "largest_spin_moment_within_a_sphere_μB": 6.86, "best_other_order_less_best_altermagnet_meV_per_magnetic_atom": -0.7}, "ground_state": {"method": "r²SCAN", "program": "dft", "energy_above_hull_meV_per_atom": 0, "magnetic_order": "antiferromagnetic", "kind_of_order_is_decided_in_this_method": false}, "notes_on_the_results": {"notes": ["It isn't an altermagnet, since an inversion takes one spin's atoms to the other's, which makes the two spins' bands the same at every k-point. Of the orders that were searched, the best altermagnet lies 0.7 meV per Gd higher. That compares the best order of each sort on the structure and k-points of the search's rougher runs, and so leaves out what each gains by relaxing.", "The remaining notes are on the crystal's structure and ground state.", "The magnetic order is undecided, since the lowest states are too close to rank with confidence."]}}